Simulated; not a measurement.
{"formula": "MnF2", "space_group": "P4_2/mnm", "property": "sound speeds, the Debye temperature, and rough estimates of the thermal conductivity", "method": {"name": "Christoffel's equation for sound, starting from the crystal as relaxed in AM05", "program": "VASP 6.6.1", "run_in": "AM05", "by_quantity": ["Debye temperature, longitudinal speed of sound, transverse speed of sound: AM05, from the elastic constants"], "in_general": "The elastic constants, from strained cells in the ground state's own method, give the speeds and the Debye temperature. Cahill's model gives the conductivity of a glass, and Slack's formula a rough one for the crystal, with no scattering calculated and the anharmonicity guessed from Poisson's ratio. In our test on 51 measured crystals, with r²SCAN's elastic constants, Slack's was typically off by a factor of 2.6, either way. The ground state's own program gives the stresses. Our own scripts fit the elastic constants to them, and apply the published formulas."}, "values": {"longitudinal_sound_speed_of_a_polycrystal_in_km/s": 5.64, "shear_sound_speed_of_a_polycrystal_in_km/s": 2.67, "Debye_mean_of_the_sound_speeds_in_km/s": 2.93, "highest_sound_speed_in_any_direction_in_km/s": 6.27, "lowest_sound_speed_in_any_direction_in_km/s": 1.72, "acoustic_impedance_of_a_polycrystal_in_MRayl": 22.2, "Debye_temperature_from_the_elastic_constants_in_K": 370, "least_lattice_thermal_conductivity_at_300_K_by_Cahill's_model_in_W/(m_K)": 0.96, "lattice_thermal_conductivity_at_300_K_by_Slack's_formula_in_W/(m_K)": 2.4}, "structure": {"cell": {"a": 4.891, "c": 3.281}, "sites": [["Mn", "2a", 0, 0, 0], ["F", "4f", 0.3038, 0.3038, 0]], "relaxed_in": "AM05", "starting_structure": "a measured one from the Crystallography Open Database"}, "notes_on_the_results": {"notes": ["Sound, from the elastic constants by VASP's AM05: in a polycrystal 5.64 km/s lengthwise and 2.67 in shear, from a bulk modulus of 87.5 GPa, a shear modulus of 28.1 GPa and a density of 3.93 g/cm³. Its acoustic impedance is 22.2 MRayl.", "The three waves' speeds in km/s are 5.07, 4.03 and 2.58 along a; 6.27, 2.58 and 2.58 along c. Over all directions they range from 1.72 to 6.27.", "Debye temperature: 370 K, from a mean speed of 2.93 km/s, which is over the single crystal's directions and weights the slowest waves most.", "Cahill's model gives 0.96 W/(m K) at 300 K for the conductivity that its lattice would have as a glass, which is roughly the least that it could have.", "Slack's formula gives 2.4 W/(m K) at 300 K, for 6 atoms in the primitive cell and a Grüneisen parameter of 2.17, which is only guessed from Poisson's ratio, 0.36. No scattering of phonons was calculated."]}, "run_times": {"this_calculation": ["The learned potential PET-OMat, finite-difference Hessian to precondition DFT's relaxation, 5 runs (6 atoms): 12 to 14 s each on 4 vCPUs (AMD EPYC), summing to 67 s.", "VASP, AM05 relaxation in a fixed cell for the elastic constants, 5 runs (6 atoms, 216 k-points, spin-polarised, 3 steps): 79 s to 2.7 min each on 16 vCPUs (AMD EPYC), summing to 10 min.", "Together these used 2.8 vCPU-hours."]}}